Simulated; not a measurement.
{"material": "amorphous Si₈₄Ca₉B₇ oxide", "family": "silicate glasses and oxynitrides", "design": {"base": "Si", "second": "Ca", "second_percent": 9, "third": "B", "third_percent": 7, "fourth": null, "fourth_percent": 0, "nitrogen": 0}, "nominal_atomic_percent": {"B": 2.43, "Ca": 3.13, "O": 65.22, "Si": 29.22}, "method": "One cell of this glass, which learned potentials quenched from the melt and DFT then relaxed. One cell's values scatter about the glass's. Springs kept the hot anions from pairing. So fast a quench leaves more disorder than a real glass has, and the composition may really crystallise or unmix. VASP then calculated the cells in r²SCAN+rVV10 at one k-point, without spin. A cell counts as relaxed if no force is over 0.15 eV/Å. A learned potential proposes how the ions follow a strain or a field, and directions in which it slides are pinned. That can leave one cell's modulus a fifth too high. The moduli are Voigt's averages, an upper bound. Neighbours are counted within 1.32 times the cation's usual distance to its three nearest anions, and their means are over the cations. The mean bond length averages each kind of bond's median. The formation energy is from the elements' crystals and molecules, whose runs had their own cutoff and k-meshes, with no correction. The electrons' responses are plain r²SCAN's. The spectrum is of independent electrons on a finer mesh, with the empty bands raised by HSE06's shift. Tauc's line is fitted where α is 30,000 to 200,000 per cm, and no gap is given where it ends well below the cells' lowest transitions. The index is at 633 nm, from ε∞ in a finite field, with that spectrum's dispersion.", "check_against_measurements": {"summary": "Against measurements on dense films and bulk glasses of oxides and oxynitrides, this method's mean error, and its root-mean-square error in a change, were: density 1% low and 5% (45 cases); Young's modulus 18% low and 21% (29 cases); index 1% high and 3% (34 cases); dielectric constant κ 3% low and 37% (76 cases); Tauc gap 13% low and 23% (31 cases, and 1 with no value). Over amorphous materials of all sorts, they were 1% high and 2% for 50 bond lengths, and 1% high and 13% for 53 coordination numbers. No formation energy or thermal conductivity was compared.", "properties": {"density": {"bar": "met", "least_change_taken_as_resolved": "12%"}, "Young's modulus": {"bar": "missed, with an error in a change of 21% (23% among films), against a bar of 11% and 64% for predicting no change", "least_change_taken_as_resolved": "26%"}, "refractive index": {"bar": "missed, with an error in a change of 4.1% among films, against a bar of 3.5% and 19% for predicting no change", "least_change_taken_as_resolved": "7%"}, "dielectric constant κ": {"bar": "missed, with an error in a change of 37% (45% among films), against a bar of 15% and 90% for predicting no change", "least_change_taken_as_resolved": "57%"}, "Tauc gap": {"bar": "missed, with an error in a change of 23%, against a bar of 9% and 39% for predicting no change", "least_change_taken_as_resolved": "26%"}, "mean bond length": {"bar": "missed, with an error in a change of 2.7% among films, against a bar of 2% and 22% for predicting no change", "least_change_taken_as_resolved": "4%"}, "mean coordination number": {"bar": "missed, with an error in a change of 13% (15% among films), against a bar of 10% and 69% for predicting no change", "least_change_taken_as_resolved": "17%"}}}, "atoms_in_the_cell": {"B": 4, "Ca": 3, "O": 65, "Si": 28}, "density_g_per_cm3": 2.203, "youngs_modulus_gpa": 53.713, "mean_coordination": 3.971, "mean_bond_length_angstrom": 1.669, "formation_energy_ev_per_atom": -2.967, "static_dielectric_constant": 4.296, "refractive_index": 1.478, "tauc_gap_ev": 7.331, "bulk_modulus_gpa": 34.127, "shear_modulus_gpa": 21.699, "electronic_dielectric_constant": 2.159, "hse06_gap_between_levels_at_gamma_ev": 5.796, "failures": [], "structure_from_the_learned_potential": {"cubic_cell_side_angstrom": 11.462, "positions_angstrom": {"B": [[8.113, 7.313, 10.93], [2.575, 1.033, 0.289], [6.421, 1.286, 5.097], [0.329, 1.681, 7.641]], "Ca": [[6.841, 1.242, 2.051], [8.815, 10.355, 11.031], [6.612, 1.666, 9.979]], "O": [[8.649, 8.177, 10.032], [5.551, 6.894, 1.849], [8.234, 6.57, 7.929], [10.333, 5.533, 0.505], [1.49, 5.337, 0.732], [4.033, 7.816, 6.859], [7.334, 0.432, 4.445], [4.084, 9.122, 1.99], [5.845, 2.684, 0.522], [1.75, 10.253, 3.459], [9.297, 0.008, 6.253], [0.04, 3.1, 3.759], [7.458, 7.61, 3.3], [0.954, 7.959, 4.185], [0.224, 1.165, 6.363], [7.922, 5.49, 1.734], [4.593, 7.837, 4.21], [3.033, 6.77, 2.314], [0.729, 0.985, 2.19], [6.814, 10.85, 6.717], [11.353, 10.146, 5.328], [0.587, 3.012, 7.777], [9.849, 2.217, 1.982], [4.737, 2.557, 2.807], [8.103, 5.977, 10.694], [1.685, 0.804, 10.814], [7.408, 2.898, 8.342], [2.098, 4.525, 3.205], [10.577, 7.807, 8.273], [3.317, 9.922, 8.367], [8.706, 3.52, 0.055], [9.975, 8.1, 3.35], [4.104, 9.796, 10.885], [0.84, 4.684, 5.641], [7.71, 7.876, 0.659], [0.487, 5.561, 8.124], [2.886, 11.362, 1.277], [10.772, 1.958, 10.946], [5.291, 3.915, 7.132], [3.927, 4.515, 1.274], [5.629, 11.146, 1.233], [0.465, 6.965, 10.369], [5.835, 9.523, 8.83], [1.716, 7.883, 8.145], [3.206, 2.168, 0.578], [2.759, 1.141, 3.743], [8.319, 9.164, 7.739], [11.255, 5.738, 3.476], [6.89, 2.327, 5.769], [0.187, 0.857, 8.697], [3.572, 3.113, 5.238], [10.439, 0.754, 4.075], [4.171, 5.605, 5.432], [8.842, 6.94, 5.431], [2.759, 4.436, 7.366], [7.78, 11.228, 9.293], [8.291, 9.506, 4.807], [5.114, 1.023, 4.813], [4.804, 0.468, 9.471], [6.34, 6.995, 6.051], [0.25, 7.49, 1.549], [2.255, 9.416, 5.993], [7.646, 4.673, 6.256], [8.332, 0.977, 0.333], [10.886, 10.786, 10.767]], "Si": [[8.988, 7.893, 8.434], [8.79, 5.069, 0.402], [8.659, 8.046, 4.274], [2.02, 0.169, 2.722], [3.971, 4.264, 6.315], [4.524, 10.391, 9.375], [4.335, 7.663, 2.619], [11.365, 7.317, 3.131], [9.457, 2.114, 0.393], [7.161, 10.248, 8.219], [11.011, 1.79, 2.998], [6.855, 3.431, 6.996], [2.643, 5.273, 1.868], [4.351, 10.3, 0.926], [0.113, 0.657, 10.315], [2.832, 8.771, 7.372], [1.228, 9.439, 4.774], [7.733, 6.255, 6.42], [1.151, 4.41, 7.213], [4.026, 2.022, 4.172], [0.476, 7.055, 8.739], [4.476, 2.995, 1.22], [10.732, 0.159, 5.555], [0.709, 4.526, 4.051], [4.783, 7.085, 5.642], [7.961, 10.867, 5.578], [0.27, 6.344, 0.382], [7.153, 6.919, 1.899]]}}, "structure_relaxed_by_dft": {"cubic_cell_side_angstrom": 11.447, "positions_angstrom": {"B": [[8.091, 7.329, 10.912], [2.577, 1.008, 0.276], [6.458, 1.32, 5.114], [0.333, 1.678, 7.616]], "Ca": [[6.834, 1.224, 2.036], [8.755, 10.378, 10.985], [6.591, 1.691, 9.962]], "O": [[8.608, 8.209, 10.012], [5.523, 6.877, 1.859], [8.217, 6.587, 7.929], [10.333, 5.564, 0.517], [1.506, 5.322, 0.715], [4.026, 7.808, 6.868], [7.311, 0.442, 4.395], [4.031, 9.086, 1.995], [5.852, 2.667, 0.529], [1.666, 10.223, 3.437], [9.261, 0.03, 6.22], [11.423, 3.079, 3.789], [7.453, 7.595, 3.299], [0.96, 7.919, 4.225], [0.212, 1.17, 6.334], [7.908, 5.495, 1.718], [4.586, 7.843, 4.221], [3.015, 6.72, 2.371], [0.774, 1.029, 2.178], [6.781, 10.833, 6.663], [11.324, 10.096, 5.38], [0.59, 3.009, 7.766], [9.834, 2.171, 1.966], [4.726, 2.504, 2.809], [8.121, 5.994, 10.666], [1.676, 0.765, 10.802], [7.401, 2.964, 8.378], [2.057, 4.452, 3.179], [10.559, 7.818, 8.273], [3.313, 9.931, 8.359], [8.728, 3.536, 0.053], [9.98, 8.087, 3.339], [4.105, 9.756, 10.873], [0.841, 4.679, 5.636], [7.668, 7.879, 0.656], [0.489, 5.572, 8.113], [2.891, 11.319, 1.277], [10.761, 1.943, 10.912], [5.276, 3.811, 7.061], [3.931, 4.485, 1.296], [5.624, 11.087, 1.254], [0.484, 6.979, 10.356], [5.825, 9.533, 8.807], [1.704, 7.901, 8.12], [3.213, 2.138, 0.575], [2.8, 1.045, 3.772], [8.306, 9.179, 7.705], [11.231, 5.717, 3.469], [7.026, 2.306, 5.792], [0.197, 0.84, 8.665], [3.489, 3.132, 5.192], [10.461, 0.676, 4.035], [4.198, 5.598, 5.435], [8.848, 6.942, 5.432], [2.761, 4.442, 7.357], [7.749, 11.258, 9.236], [8.292, 9.502, 4.773], [5.13, 1.11, 4.916], [4.774, 0.481, 9.511], [6.344, 7.028, 6.055], [0.306, 7.482, 1.566], [2.283, 9.433, 5.97], [7.615, 4.694, 6.249], [8.296, 0.997, 0.297], [10.843, 10.757, 10.722]], "Si": [[8.97, 7.917, 8.421], [8.796, 5.085, 0.395], [8.663, 8.035, 4.26], [2.017, 0.145, 2.716], [3.953, 4.243, 6.287], [4.513, 10.384, 9.378], [4.307, 7.638, 2.639], [11.371, 7.297, 3.14], [9.446, 2.112, 0.375], [7.138, 10.259, 8.171], [10.997, 1.767, 2.99], [6.872, 3.428, 6.993], [2.635, 5.235, 1.876], [4.332, 10.259, 0.934], [0.111, 0.638, 10.28], [2.831, 8.781, 7.358], [1.214, 9.416, 4.783], [7.728, 6.272, 6.417], [1.149, 4.411, 7.209], [4.012, 2.006, 4.189], [0.476, 7.066, 8.728], [4.475, 2.967, 1.223], [10.713, 0.139, 5.546], [0.682, 4.493, 4.05], [4.785, 7.089, 5.648], [7.938, 10.861, 5.529], [0.299, 6.35, 0.384], [7.126, 6.916, 1.898]]}}, "run_times": ["melt and quench on the learned potential PET-MAD-S 1.6 (with VASP's single points, to correct its pressure), 6 runs (98 to 101 atoms): 6,092 to 7,517 s each on 4 vCPUs (AMD EPYC).", "r²SCAN+rVV10 relaxation in VASP, 6 runs (98 to 101 atoms): 353 to 697 s each on 16 vCPUs (AMD EPYC).", "r²SCAN response to a field in VASP, 4 runs (98 to 101 atoms): 986 to 2,125 s each on 16 vCPUs (AMD EPYC, Intel Xeon).", "r²SCAN+rVV10 force constants in VASP, 4 runs (98 to 101 atoms): 463 to 660 s each on 16 vCPUs (AMD EPYC, Intel Xeon).", "r²SCAN+rVV10 elastic constants in VASP, 6 runs (98 to 101 atoms): 767 to 1,673 s each on 16 vCPUs (AMD EPYC, Intel Xeon).", "HSE06 levels in VASP, 4 runs (98 to 101 atoms): 127 to 193 s each on 16 vCPUs (AMD EPYC, Intel Xeon).", "r²SCAN optical spectrum in VASP, 4 runs (98 to 101 atoms): 477 to 754 s each on 16 vCPUs (AMD EPYC).", "r²SCAN response to a field in VASP (again, by damped steps, as the Born charges had missed their sum rule) (98 atoms): 1,098 s on 16 vCPUs (Intel Xeon)."]}